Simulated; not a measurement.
{"formula": "Cs2O", "space_group": "R-3m", "property": "point defect", "of": {"defect": "Na on Cs's site"}, "method": {"name": "HSE06 supercell at one k-point, with the atoms held where r²SCAN+rVV10 left them after a search in PBEsol, and corrected for its size", "program": "VASP 6.6.1, with our DFT code for the band gap and the permittivities, and pydefect 0.10.1 for the correction"}, "notes": ["Charges from +2 to −2 were calculated, in a supercell of 48 atoms whose images lie 11.5 Å apart. There, at one mean-value k-point, away from Γ, VASP relaxed 18 defect structures with PBEsol, and then, with r²SCAN+rVV10, the best at each charge that the defect held. A relaxation stops, often at its first step in the second functional, once it is predicted to gain under 4 meV more in the first or 8 meV in the second, and that gain is counted. One that runs out of steps may have up to 50 meV left. The size correction (after Kumagai and Oba) uses a static permittivity of 5.5 to 13.6 by axis.", "An electron that might trap itself beside it wasn't sought. This Na has no valence electron left to give once the defect's charge is 0, so at +2 the further holes are on the host's atoms. Only the nearest neighbours are listed, so longer bonds may be left out.", "The remaining notes are on the crystal's structure and ground state.", "The gap in r²SCAN+rVV10 is typically 20 to 30% too narrow, by our tests."], "caution": "Some of these results are doubtful; see the notes after them.", "values": {"host_band_gap_eV": 2.26, "stable_charges": null, "transition_levels": [{"charges": "+2/0", "above_valence_band_eV": null, "below_conduction_band_eV": null}]}, "structure": {"cell": {"a": 4.132, "c": 19.421}, "sites": [["Cs", "6c", 0, 0, 0.2553], ["O", "3a", 0, 0, 0]], "relaxed_in": "r²SCAN+rVV10", "starting_structure": "a measured one from the Crystallography Open Database"}, "ground_state": {"method": "r²SCAN+rVV10", "program": "our DFT code", "energy_above_hull_meV_per_atom": 0, "magnetic_order": "none"}, "notes_on_the_results": {"notes": ["VASP then ran HSE06 on four of the defect's structures and on the perfect cell, with the atoms held. Those are the states that were stable in r²SCAN or might become so, and the hybrid hasn't tested any other charge. The valence-band top is the perfect cell's highest level, moved by r²SCAN's step from its k-point to the true top, and the gap of 2.3 eV is HSE06's by our DFT code.", "The study in r²SCAN has these doubts. A hole traps itself beside it by 0.23 eV, and in the perfect crystal by 0.23 eV, so the defect hardly binds it, and the energy and levels at a charge of +1 aren't counted. The hybrid ran only on its structures, so a level beside a charge of +1 isn't settled here either.", "As the Fermi level rises through the gap, the defect's charge seems to go from +2 to 0. (+2/0) isn't settled, and came out 0.12 eV above the valence-band top and 2.15 eV below the conduction-band bottom. It takes more than one electron at once, but there the charge +1 lies 0.09 eV higher, so near that a negative U isn't shown. No negative state was found to be stable in the gap (though the crossing (0/−1) lies only 0.11 eV inside the conduction band).", "Counting from the valence-band top, the study from r²SCAN+rVV10's energies, in the same gap, has (+1/0) at 0.23 eV. That study's energy at a charge of +1 isn't plain r²SCAN's, whose self-interaction tends to spread a carrier. The trapped hole's energy is taken from its orbital, as calculated in the same structure without that carrier. Not all of that study's levels are settled.", "At a charge of 0, it has 3 O at 2.33 Å, where Cs had 3 O at 2.83 Å, and lies 0.8 Å off the site. At a charge of +2, it has 3 O at 2.18 Å, where Cs had 3 O at 2.83 Å, and lies 0.7 Å off the site, and 2 O atoms have moved 1.3 to 1.4 Å towards the defect's site, and two O have formed a bond of 1.54 Å.", "That near the valence-band top, and at so high a charge, (+2/0) may not lie in the gap at all, given the error of the correction for the cell's size."], "on_the_method": {"known_error": "This sort of defect wasn't checked systematically, but donors' levels deeper than 0.1 eV were 0.3 eV from measured ones on average, and anion vacancies' 0.5 eV."}}, "run_times": {"this_property": ["Our DFT code, r²SCAN single point, 2 runs (3 atoms): 4 s (108 k-points) and 6 s (500 k-points) on 4 vCPUs (AMD EPYC).", "Our DFT code, r²SCAN single point with band energies, 3 runs (3 atoms, 108 k-points): from 4 s (bands at 11 k-points) to 5 s (bands at 19 k-points) on 4 vCPUs (AMD EPYC), summing to 14 s.", "Our DFT code, HSE06 single point with band energies (3 atoms, 108 k-points, bands at 1 k-point): 6 s on 16 vCPUs (AMD EPYC).", "Our DFT code, r²SCAN single point with band energies (3 atoms, 196 k-points, bands at 4 k-points): 3 s on 4 vCPUs (AMD EPYC 9R45).", "Our DFT code, r²SCAN DFPT Γ-point phonons, permittivity and Born charges with their ground state (3 atoms, 196 k-points, further k-points of its own for the field's response): 29 s on 4 vCPUs (Intel Xeon Platinum 8488C).", "pydefect, finite-size charge corrections, 24 runs: 1 to 5 s each on 4 vCPUs, summing to 56 s.", "Its runs, timed or not, include those on the perfect crystal, and the semilocal search for the defect's structures."]}}